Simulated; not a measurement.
{"formula": "Sc5CAs2", "space_group": "Pbam", "property": "Bader charges", "method": {"name": "r²SCAN, with Bader's analysis of the density", "program": "our DFT code", "known_error": "In our tests on over 100 crystals, our DFT code's and VASP's mean charges of an element differed by 0.01 e in the median, and by about 0.3 e at most, in perchlorates, where our DFT code's match a calculation with all the electrons."}, "notes": ["Sites are numbered by element in the order of the structure's list, and are given only where an element's atoms differ by 0.05 e or more.", "A Bader charge is not an oxidation state: in a salt it's usually smaller, and in an alloy it also counts how the atoms share the space.", "Our own script averages the atoms' charges, and gives any maximum of the density on a bond between two like atoms of a non-metal or metalloid to those atoms.", "Electrons between the atoms, as in an electride, count as an atom's unless the density has a maximum there."], "values": {"mean_charges_e": {"Sc": 1.34, "C": -2.48, "As": -2.1}, "charges_of_unlike_sites_e": {"Sc1": 0.87, "Sc2": 1.49, "Sc3": 1.41}, "mean_basin_volumes_Å3": {"Sc": 12.9, "C": 20.1, "As": 30.0}}, "structure": {"cell": {"a": 7.336, "b": 10.535, "c": 3.744}, "sites": [["Sc", "2a", 0, 0, 0], ["Sc", "4g", 0.126, 0.3081, 0], ["Sc", "4h", 0.1784, 0.5608, 0.5], ["C", "2c", 0, 0.5, 0], ["As", "4h", 0.0863, 0.8253, 0.5]], "relaxed_in": "r²SCAN", "starting_structure": "a calculated one from the Alexandria database"}, "ground_state": {"method": "r²SCAN", "program": "our DFT code", "energy_above_hull_meV_per_atom": 25, "magnetic_order": "none"}, "run_times": {"this_property": ["Our DFT code, r²SCAN single point with Bader charges (16 atoms, 300 k-points): 17 s on 16 vCPUs (AMD EPYC)."]}}